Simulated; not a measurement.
{"material": "amorphous SiO₂/largely crystalline HfO₂ with an oxide layer of Nb", "family": "dipole layers between amorphous silica and largely crystalline hafnia", "design": {"dopant": "Nb", "codopant": null, "share": 50}, "added_cations_1e14_per_cm2": {"Nb": 7.26}, "method": "Learned potentials made this structure. NEP89 quenched the two films, and PET-MAD relaxed them, and then, with every mass set to 25 u, melted the middle of the stack at 5000 K, held it at 3200 K for 4.5 ps, cooled it to 1400 K in 9 ps and then to 100 K, and relaxed it. r²SCAN at 500 eV (PAW, Γ point, dipole correction) then relaxed it for up to 12 steps, towards 0.12 eV/Å. Atoms tagged 0 stayed where the potentials put them, and those tagged 2 moved as one body. The undoped stacks' and crystalline oxides' values were calculated beforehand in the DFT code, with the same PAW files. A threshold shift is the vacuum step of a blank, which is the same stack with a layer of HfO₂, less this stack's.", "check_against_measurements": "This method missed its check: for six elements, differences between mean shifts were 0.32 V off, where 0.25 was allowed and predicting no change gives 0.44. That supports a large change's direction, and not its size. The other quantities are unchecked. No measured shift was compared for Nb.", "limits": "There is no silicon channel, gate metal or fixed charge, and the layer was put at the interface by hand. The potentials have no explicit long-range electrostatics. PET-MAD's energies favour large dipoles more than r²SCAN's do, so it probably exaggerates differences between layers. The slab's free faces can set its gap. The melt's height is fixed by an assumed volume for each oxide, which the added thickness mostly repeats.", "note": "This is one small glass. Its step scatters from glass to glass by 0.6 to 1.2 V, depending on the layer, so only the mean of many is a prediction. A state's shares are as the DFT code divides it among the atoms, and another division would give other shares.", "zero_of_the_shifts": "The blank only adds HfO₂ to HfO₂, which should shift nothing, yet its vacuum step lies 0.26 ± 0.05 V from that of the stack with no layer, for an unknown cause. So the zero of these shifts is unsure by about that much, and those from the blank were mostly more negative than the measured ones. This layer's mean shift is negative from the blank and positive from the stack with no layer, so the calculation doesn't show which way it moves a threshold.", "threshold_shift_of_all_cells_V": {"mean": -0.194, "standard_error": 0.054, "cells": 128, "mean_from_the_stack_with_no_layer": 0.071}, "r2SCAN": {"vacuum_step_hafnia_less_silica_eV": -1.459, "slab_gap_eV": 3.697, "highest_filled_state_shares": {"O": 0.96, "Si": 0.0, "Hf": 0.04, "Nb": 0.01}, "lowest_empty_state_shares": {"O": 0.32, "Si": 0.0, "Hf": 0.04, "Nb": 0.64}, "threshold_shift_V": 0.912, "largest_force_left_eV_per_angstrom": 0.109, "dopants": {"Nb": {"effective_coordination_number": 4.78, "oxygen_bond_angstrom": 1.916, "share_of_its_oxygens_on_Si": 0.24, "share_of_its_oxygens_on_Hf": 0.55}}, "Si_O_Si_bridges": 44, "oxygens_on_one_Si": 8, "O_O_bonds": 0}, "structure_from_the_learned_potentials": {"cell_angstrom": [10.5, 10.5, 30.0], "elements": "O O Si Si O O O O O Si O O O Si Si Si O O Si O Si O O Si O Si O Si O O O O O O O Si Si O Si O Si Si Si O O O Si Si O Si O O O O Si O O Si O O O O O O Si O O O O O Si O Hf O O O O Hf Hf Hf O O O O O Hf O Hf O Hf O O O O Hf Hf O O Hf O O O Hf Hf Hf O O O O Hf O O Hf O O Hf Hf O O O O O O O O Hf O Hf O O O O Hf O O O Hf Hf O Hf O O Hf O O O Nb O Nb O O O O O O O Nb O O O O O O Nb O Nb O Nb O Nb Nb O", "tags": "0101110001010011111010110011101101100000001000010100000110111011010100112212122211112121211122221212111212221122211211221221111211121221222112121111111111111111111111111111", "positions_angstrom": [[4.548, 9.423, 6.34], [9.848, 3.497, 9.4], [1.286, 8.733, 8.949], [0.424, 2.357, 9.858], [4.546, 1.107, 13.282], [3.634, 0.638, 10.668], [8.358, 1.677, 8.511], [8.595, 7.397, 7.804], [8.01, 4.345, 7.616], [4.668, 6.201, 10.341], [7.079, 8.586, 5.851], [10.175, 1.163, 10.676], [4.397, 6.359, 8.727], [4.321, 5.8, 7.231], [4.734, 8.39, 12.607], [3.429, 0.456, 12.277], [9.091, 8.976, 9.76], [7.428, 7.657, 11.45], [8.358, 5.092, 14.014], [0.946, 1.65, 8.493], [9.377, 7.458, 9.205], [2.76, 8.645, 8.262], [5.958, 1.33, 9.75], [2.086, 2.434, 13.67], [8.089, 6.135, 5.624], [7.242, 4.876, 6.271], [6.148, 9.215, 12.827], [4.397, 1.776, 9.812], [3.458, 9.381, 12.559], [6.336, 0.711, 5.369], [4.682, 7.578, 11.199], [3.356, 5.399, 10.926], [6.229, 2.314, 7.408], [7.321, 6.0, 14.889], [2.78, 3.659, 12.84], [0.662, 1.818, 6.882], [0.393, 9.435, 6.275], [3.767, 2.085, 8.342], [6.037, 2.273, 5.81], [2.039, 2.406, 6.306], [8.977, 3.139, 8.079], [6.831, 1.205, 8.408], [9.91, 10.042, 10.717], [0.237, 0.528, 5.976], [6.647, 10.227, 7.788], [4.456, 2.57, 5.67], [3.451, 2.866, 6.925], [7.735, 8.837, 12.496], [1.895, 8.942, 5.833], [2.957, 3.865, 11.242], [9.952, 2.892, 6.797], [6.951, 3.549, 5.299], [3.434, 4.455, 7.207], [9.718, 8.455, 5.681], [8.378, 7.651, 6.216], [4.281, 3.112, 10.694], [1.62, 3.202, 10.571], [3.227, 8.516, 6.688], [8.816, 9.962, 11.963], [8.116, 5.268, 12.421], [4.482, 10.095, 16.007], [3.613, 6.975, 6.36], [9.226, 1.017, 16.127], [6.167, 5.551, 10.575], [6.135, 9.835, 6.29], [8.8, 6.178, 10.025], [0.512, 7.299, 9.126], [9.78, 5.572, 14.667], [0.296, 9.447, 7.888], [5.799, 5.492, 6.665], [7.612, 6.103, 11.125], [0.985, 9.503, 10.388], [1.378, 0.135, 23.172], [5.213, 8.889, 22.692], [6.273, 7.009, 20.98], [0.009, 0.139, 24.644], [1.03, 3.677, 20.918], [9.215, 1.884, 24.272], [1.377, 7.135, 23.17], [9.215, 8.883, 24.274], [10.003, 8.672, 15.903], [1.008, 1.868, 19.061], [1.395, 8.757, 19.168], [6.751, 0.112, 17.562], [5.258, 7.138, 24.65], [2.42, 7.064, 18.925], [8.07, 0.134, 24.7], [4.896, 5.337, 20.589], [2.49, 1.885, 22.888], [5.193, 4.319, 17.315], [3.496, 1.909, 19.008], [1.156, 5.514, 19.091], [0.01, 7.138, 24.645], [8.069, 3.635, 24.699], [3.962, 8.883, 24.275], [6.626, 7.135, 23.176], [6.261, 5.061, 19.039], [10.462, 5.391, 22.687], [7.446, 6.873, 19.012], [7.738, 1.885, 22.888], [3.74, 3.662, 20.8], [8.492, 7.12, 17.363], [4.78, 1.853, 20.633], [1.377, 3.635, 23.171], [5.059, 8.883, 20.564], [8.069, 7.134, 24.701], [5.258, 0.137, 24.649], [7.738, 5.386, 22.887], [2.888, 2.027, 14.996], [2.357, 0.204, 19.191], [7.74, 8.884, 22.888], [5.258, 3.637, 24.651], [3.962, 5.384, 24.277], [6.371, 3.752, 21.097], [8.999, 3.582, 20.996], [3.962, 1.884, 24.277], [7.584, 0.308, 19.433], [1.004, 7.129, 21.083], [10.463, 8.889, 22.688], [5.212, 5.39, 22.693], [3.769, 0.055, 20.791], [0.009, 3.636, 24.643], [2.817, 3.636, 24.699], [6.724, 8.882, 19.3], [4.62, 5.259, 15.708], [10.222, 1.849, 20.605], [5.766, 7.27, 17.727], [6.627, 0.134, 23.177], [3.799, 7.133, 20.38], [9.068, 7.337, 20.311], [7.129, 3.492, 17.266], [2.818, 0.134, 24.699], [10.323, 8.912, 20.542], [10.462, 1.89, 22.686], [2.491, 8.885, 22.884], [1.118, 0.166, 20.952], [9.214, 5.385, 24.273], [6.626, 3.635, 23.176], [5.211, 1.89, 22.693], [2.212, 3.572, 19.148], [8.777, 2.016, 19.063], [2.816, 7.135, 24.698], [10.24, 5.502, 20.574], [2.49, 5.385, 22.886], [8.128, 3.507, 14.325], [1.994, 1.139, 12.688], [8.251, 7.58, 15.54], [3.756, 5.017, 18.648], [10.244, 10.138, 16.953], [6.284, 0.134, 21.049], [4.334, 7.464, 13.911], [9.612, 3.63, 16.537], [2.894, 7.317, 16.95], [9.059, 0.116, 20.894], [0.678, 2.992, 14.266], [8.724, 5.15, 19.15], [8.041, 2.505, 15.922], [4.117, 9.328, 18.662], [6.555, 1.593, 15.159], [9.423, 9.748, 18.609], [1.73, 3.933, 17.058], [6.814, 8.655, 15.781], [8.524, 8.218, 13.742], [7.691, 3.566, 19.602], [1.51, 0.011, 17.223], [0.575, 4.273, 15.657], [6.321, 2.027, 19.356], [3.399, 6.568, 15.317], [4.67, 2.58, 16.678], [5.63, 9.145, 17.344], [4.657, 1.292, 15.25], [1.898, 5.7, 14.846]]}, "structure_after_r2SCAN": {"cell_angstrom": [10.5, 10.5, 30.0], "elements": "O O Si Si O O O O O Si O O O Si Si Si O O Si O Si O O Si O Si O Si O O O O O O O Si Si O Si O Si Si Si O O O Si Si O Si O O O O Si O O Si O O O O O O Si O O O O O Si O Hf O O O O Hf Hf Hf O O O O O Hf O Hf O Hf O O O O Hf Hf O O Hf O O O Hf Hf Hf O O O O Hf O O Hf O O Hf Hf O O O O O O O O Hf O Hf O O O O Hf O O O Hf Hf O Hf O O Hf O O O Nb O Nb O O O O O O O Nb O O O O O O Nb O Nb O Nb O Nb Nb O", "tags": "0101110001010011111010110011101101100000001000010100000110111011010100112212122211112121211122221212111212221122211211221221111211121221222112121111111111111111111111111111", "positions_angstrom": [[4.548, 9.423, 6.34], [9.85, 3.502, 9.396], [1.286, 8.733, 8.949], [0.437, 2.371, 9.854], [4.481, 1.144, 13.334], [3.615, 0.723, 10.704], [8.358, 1.677, 8.511], [8.595, 7.397, 7.804], [8.01, 4.345, 7.616], [4.671, 6.24, 10.33], [7.079, 8.586, 5.851], [10.19, 1.174, 10.672], [4.397, 6.359, 8.727], [4.321, 5.8, 7.231], [4.71, 8.442, 12.525], [3.39, 0.504, 12.302], [9.088, 8.985, 9.76], [7.48, 7.639, 11.567], [8.306, 5.083, 13.97], [0.946, 1.65, 8.493], [9.379, 7.472, 9.199], [2.76, 8.645, 8.262], [5.954, 1.341, 9.748], [2.045, 2.494, 13.657], [8.089, 6.135, 5.624], [7.242, 4.876, 6.271], [6.106, 9.292, 12.741], [4.404, 1.817, 9.814], [3.424, 9.42, 12.533], [6.336, 0.711, 5.369], [4.681, 7.666, 11.099], [3.364, 5.452, 10.942], [6.229, 2.314, 7.408], [7.211, 6.013, 14.739], [2.79, 3.672, 12.809], [0.662, 1.818, 6.882], [0.393, 9.435, 6.275], [3.767, 2.085, 8.342], [6.037, 2.273, 5.81], [2.039, 2.406, 6.306], [8.977, 3.139, 8.079], [6.831, 1.205, 8.408], [9.917, 10.055, 10.707], [0.237, 0.528, 5.976], [6.647, 10.227, 7.788], [4.456, 2.57, 5.67], [3.451, 2.866, 6.925], [7.708, 8.91, 12.518], [1.895, 8.942, 5.833], [2.97, 3.906, 11.217], [9.952, 2.892, 6.797], [6.951, 3.549, 5.299], [3.434, 4.455, 7.207], [9.718, 8.455, 5.681], [8.378, 7.651, 6.216], [4.306, 3.183, 10.654], [1.643, 3.222, 10.544], [3.227, 8.516, 6.688], [8.829, 9.977, 11.951], [8.165, 5.208, 12.368], [4.336, 10.157, 16.042], [3.613, 6.975, 6.36], [9.063, 1.011, 16.147], [6.164, 5.598, 10.595], [6.135, 9.835, 6.29], [8.792, 6.205, 10.021], [0.512, 7.299, 9.126], [9.678, 5.625, 14.69], [0.296, 9.447, 7.888], [5.799, 5.492, 6.665], [7.626, 6.11, 11.134], [0.986, 9.505, 10.388], [1.042, 0.149, 23.19], [4.876, 8.903, 22.71], [5.998, 7.013, 21.004], [-0.327, 0.153, 24.662], [0.738, 3.724, 20.901], [8.879, 1.899, 24.29], [1.041, 7.149, 23.188], [8.879, 8.897, 24.292], [9.826, 8.604, 16.01], [0.792, 1.909, 19.068], [1.217, 8.707, 19.176], [6.616, 0.038, 17.542], [4.922, 7.152, 24.668], [2.347, 7.107, 18.749], [7.733, 0.149, 24.718], [4.635, 5.364, 20.59], [2.153, 1.899, 22.906], [5.056, 4.386, 17.309], [3.271, 1.919, 19.018], [1.021, 5.62, 19.117], [-0.326, 7.152, 24.663], [7.733, 3.65, 24.717], [3.626, 8.898, 24.294], [6.29, 7.149, 23.195], [6.062, 5.058, 19.091], [10.126, 5.405, 22.705], [7.228, 6.866, 19.057], [7.401, 1.899, 22.906], [3.456, 3.696, 20.777], [8.22, 7.079, 17.372], [4.55, 1.876, 20.626], [1.041, 3.649, 23.189], [4.793, 8.896, 20.568], [7.733, 7.148, 24.719], [4.922, 0.151, 24.667], [7.402, 5.4, 22.905], [2.81, 2.142, 15.019], [2.125, 0.218, 19.196], [7.404, 8.898, 22.906], [4.922, 3.651, 24.669], [3.625, 5.399, 24.295], [6.058, 3.718, 21.109], [8.692, 3.525, 21.051], [3.626, 1.898, 24.295], [7.357, 0.306, 19.446], [0.678, 7.169, 21.158], [10.127, 8.904, 22.706], [4.875, 5.404, 22.711], [3.521, 0.062, 20.782], [-0.327, 3.65, 24.661], [2.481, 3.65, 24.717], [6.473, 8.885, 19.325], [4.552, 5.262, 15.635], [9.969, 1.854, 20.597], [5.524, 7.231, 17.803], [6.291, 0.148, 23.195], [3.544, 7.152, 20.358], [8.814, 7.376, 20.311], [7.001, 3.562, 17.279], [2.481, 0.149, 24.717], [10.108, 8.912, 20.54], [10.126, 1.904, 22.704], [2.155, 8.9, 22.902], [0.857, 0.177, 20.945], [8.878, 5.399, 24.291], [6.29, 3.65, 23.195], [4.875, 1.904, 22.711], [1.998, 3.613, 19.157], [8.554, 2.021, 19.05], [2.48, 7.149, 24.716], [10.052, 5.551, 20.578], [2.154, 5.4, 22.904], [8.077, 3.515, 14.332], [1.947, 1.164, 12.72], [8.066, 7.552, 15.546], [3.579, 5.068, 18.624], [10.055, 10.117, 16.981], [6.013, 0.155, 21.052], [4.327, 7.433, 13.767], [9.541, 3.646, 16.512], [2.852, 7.362, 16.775], [8.802, 0.133, 20.901], [0.619, 3.073, 14.194], [8.528, 5.149, 19.211], [7.959, 2.563, 15.959], [3.878, 9.288, 18.653], [6.431, 1.698, 15.221], [9.236, 9.753, 18.638], [1.609, 4.03, 17.044], [6.534, 8.521, 15.786], [8.412, 8.419, 13.866], [7.454, 3.561, 19.639], [1.32, -0.002, 17.241], [0.496, 4.328, 15.609], [6.099, 2.018, 19.341], [3.355, 6.566, 15.163], [4.534, 2.629, 16.759], [5.442, 9.113, 17.351], [4.555, 1.352, 15.303], [1.836, 5.698, 14.733]]}, "run_times": ["melt and quench of 2 cells with the learned potential PET-MAD, 64 runs (172 atoms): 2,460 to 5,323 s each on 4 vCPUs (AMD EPYC, Intel Xeon).", "r²SCAN relaxation, 128 runs (172 atoms): 103 to 619 s each on 16 vCPUs (AMD EPYC, Intel Xeon).", "HSE06 single point, 4 runs (172 atoms): 422 to 573 s each on 16 vCPUs (AMD EPYC)."]}